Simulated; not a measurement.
{"material": "amorphous C₄₈Si₂₇H₁₅N₁₀ at 2.221 g/cm³", "family": "covalent amorphous films", "design": {"base": "C", "second": "N", "second_percent": 10, "third": "Si", "third_percent": 27, "fourth": "H", "fourth_percent": 15, "packing": 82}, "nominal_atomic_percent": {"C": 48.0, "H": 15.0, "N": 10.0, "Si": 27.0}, "method": "One cell of this glass, which learned potentials quenched from the melt and DFT then relaxed. One cell's values scatter about the glass's. Springs hindered gas molecules from forming while it was hot, and where there is Si they also hinder any O from bonding to C or H. The density is an input. So fast a quench leaves far more dangling bonds than a real film has, and the composition may really crystallise or unmix. VASP then calculated the cells in r²SCAN+rVV10 at one k-point, without spin. A learned potential proposes how the ions follow a strain or a field, and directions in which it slides are pinned. That can leave one cell's modulus a fifth too high. The moduli are Voigt's averages, an upper bound. Neighbours are counted within 0.4 Å of the sum of their covalent radii but not across four-membered rings, and their means are over the atoms other than hydrogen. The mean bond length averages each kind of bond's median, and leaves out bonds to hydrogen. The formation energy is from the elements' crystals and molecules, with no correction. The electrons' responses are plain r²SCAN's. The spectrum is of independent electrons on a finer mesh, with the empty bands raised by HSE06's shift. The index is at 633 nm, from ε∞ in a finite field, with that spectrum's dispersion.", "check_against_measurements": {"summary": "Against measurements on deposited films, at their measured densities, this method's mean error, and its root-mean-square error in a change, were: Young's modulus 15% high and 31% (9 cases, and 4 with no value); index 31% high and 76% (10 cases, and 7 with no value); dielectric constant κ 4% low and 23% (13 cases, and 1 with no value). Over amorphous materials of all sorts, they were 1% high and 2% for 50 bond lengths, and 1% high and 13% for 53 coordination numbers. The index did no better than predicting no change. No formation energy or thermal conductivity was compared.", "properties": {"Young's modulus": {"bar": "missed, with an error in a change of 31%, against a bar of 22% and 143% for predicting no change", "least_change_taken_as_resolved": "37%"}, "dielectric constant κ": {"bar": "missed, with an error in a change of 23%, against a bar of 15% and 40% for predicting no change", "least_change_taken_as_resolved": "27%"}, "mean bond length": {"bar": "missed, with an error in a change of 2.7% among films, against a bar of 2% and 22% for predicting no change", "least_change_taken_as_resolved": "4%"}, "mean coordination number": {"bar": "missed, with an error in a change of 13% (15% among films), against a bar of 10% and 69% for predicting no change", "least_change_taken_as_resolved": "17%"}}, "failed": {"refractive index": "an error in a change of 76%, against a bar of 3.5% and 18% for predicting no change"}}, "atoms_in_the_cell": {"C": 54, "H": 17, "N": 11, "Si": 30}, "density_g_per_cm3": 2.221, "youngs_modulus_gpa": 147.127, "mean_coordination": 3.463, "mean_bond_length_angstrom": 1.744, "formation_energy_ev_per_atom": 0.129, "pressure_gpa": -0.587, "bulk_modulus_gpa": 99.141, "shear_modulus_gpa": 58.726, "failures": [], "structure_from_the_learned_potential": {"cubic_cell_side_angstrom": 10.752, "positions_angstrom": {"C": [[6.639, 8.614, 1.262], [5.024, 2.246, 8.757], [3.894, 5.72, 0.692], [7.147, 9.601, 6.069], [8.38, 9.789, 0.201], [1.414, 4.014, 4.839], [5.637, 3.95, 4.06], [3.583, 4.488, 2.75], [5.464, 5.458, 8.872], [7.47, 8.679, 0.123], [1.222, 4.127, 3.412], [7.43, 9.509, 4.718], [3.804, 10.16, 5.196], [5.828, 6.374, 9.996], [1.725, 4.589, 1.074], [4.193, 5.088, 6.176], [7.989, 2.393, 3.028], [2.863, 9.537, 2.48], [7.82, 10.68, 6.686], [8.569, 10.057, 4.048], [0.049, 7.732, 8.217], [8.444, 9.653, 2.639], [3.008, 4.543, 9.568], [9.241, 0.358, 4.682], [4.106, 9.356, 7.583], [0.042, 8.52, 7.129], [7.296, 0.328, 9.185], [4.305, 5.391, 1.94], [8.533, 3.051, 10.545], [7.14, 0.419, 7.866], [3.381, 9.937, 6.595], [6.839, 3.196, 6.96], [8.422, 0.038, 10.017], [9.13, 3.089, 3.54], [4.835, 6.714, 0.125], [2.792, 4.962, 0.138], [3.897, 8.571, 2.679], [2.255, 3.33, 9.115], [6.41, 9.229, 3.725], [8.672, 0.797, 5.942], [10.003, 0.425, 1.326], [3.977, 5.195, 8.7], [4.164, 3.898, 3.834], [3.061, 2.138, 6.276], [0.231, 4.664, 0.943], [9.049, 3.785, 4.897], [0.723, 7.754, 0.626], [7.272, 2.988, 10.084], [7.155, 9.066, 2.472], [3.482, 5.659, 7.401], [9.862, 6.179, 3.016], [2.169, 4.367, 2.431], [1.611, 9.818, 2.94], [9.058, 10.149, 1.468]], "H": [[1.097, 9.193, 3.671], [8.188, 1.804, 2.141], [4.188, 5.866, 5.396], [0.646, 8.621, 1.287], [2.92, 10.386, 4.6], [2.4, 5.498, 7.321], [3.588, 6.757, 7.375], [10.309, 8.248, 6.191], [6.166, 4.63, 3.388], [5.244, 5.796, 2.292], [0.209, 9.859, 9.783], [0.497, 9.511, 7.128], [8.192, 7.305, 3.587], [6.024, 10.281, 3.529], [2.416, 10.38, 6.834], [10.742, 6.581, 3.553], [1.667, 7.287, 0.929]], "N": [[2.651, 0.657, 9.029], [8.618, 6.402, 3.743], [0.184, 3.012, 6.965], [4.015, 9.589, 0.006], [9.835, 5.746, 6.355], [8.829, 6.105, 0.175], [2.025, 1.029, 0.958], [8.081, 6.674, 8.409], [0.124, 1.999, 9.695], [6.996, 5.825, 5.984], [10.245, 4.771, 8.89]], "Si": [[0.457, 3.349, 8.624], [9.535, 1.417, 10.607], [5.864, 1.57, 7.241], [6.589, 6.561, 7.514], [5.953, 4.461, 5.835], [10.623, 4.304, 5.835], [6.205, 3.702, 8.744], [1.768, 1.681, 10.137], [3.182, 3.78, 5.367], [5.611, 8.553, 6.716], [10.203, 6.498, 1.174], [4.539, 1.16, 5.389], [9.734, 6.207, 8.011], [0.928, 8.565, 9.662], [1.211, 2.205, 5.719], [5.333, 1.273, 1.557], [3.466, 0.015, 1.213], [9.596, 4.592, 10.469], [10.325, 4.329, 2.665], [8.499, 5.581, 5.225], [0.829, 0.534, 2.156], [7.614, 7.028, 10.057], [10.498, 1.527, 3.934], [3.157, 9.697, 9.23], [8.396, 2.608, 6.187], [6.102, 1.498, 10.15], [3.296, 2.073, 8.193], [4.725, 8.719, 4.339], [4.81, 8.349, 1.043], [6.189, 2.232, 3.488]]}}, "structure_relaxed_by_dft": {"cubic_cell_side_angstrom": 10.752, "positions_angstrom": {"C": [[6.622, 8.648, 1.263], [5.01, 2.275, 8.709], [3.947, 5.653, 0.705], [7.159, 9.591, 6.075], [8.4, 9.753, 0.198], [1.438, 4.044, 4.891], [5.674, 3.911, 4.078], [3.621, 4.459, 2.762], [5.43, 5.482, 8.863], [7.462, 8.654, 0.153], [1.23, 4.217, 3.438], [7.448, 9.509, 4.728], [3.82, 10.16, 5.19], [5.797, 6.391, 9.988], [1.755, 4.602, 1.085], [4.262, 5.005, 6.198], [7.996, 2.414, 3.019], [2.855, 9.574, 2.456], [7.838, 10.674, 6.695], [8.59, 10.058, 4.064], [0.053, 7.759, 8.218], [8.455, 9.672, 2.649], [2.958, 4.557, 9.557], [9.278, 0.342, 4.718], [4.096, 9.36, 7.578], [0.042, 8.525, 7.107], [7.265, 0.317, 9.171], [4.386, 5.32, 1.933], [8.524, 3.026, 10.56], [7.117, 0.413, 7.851], [3.36, 9.923, 6.575], [6.979, 3.188, 7.003], [8.382, 10.736, 9.996], [9.165, 3.076, 3.549], [4.811, 6.707, 0.134], [2.798, 4.913, 0.16], [3.891, 8.607, 2.668], [2.181, 3.339, 9.052], [6.416, 9.234, 3.736], [8.739, 0.772, 5.987], [10.02, 0.408, 1.289], [3.953, 5.156, 8.711], [4.196, 3.852, 3.836], [3.015, 2.121, 6.262], [0.236, 4.701, 0.955], [9.077, 3.813, 4.892], [0.706, 7.776, 0.618], [7.269, 2.99, 10.072], [7.149, 9.155, 2.471], [3.463, 5.515, 7.372], [9.83, 6.219, 3.02], [2.187, 4.425, 2.468], [1.612, 9.861, 2.958], [9.074, 10.147, 1.45]], "H": [[1.121, 9.241, 3.718], [8.198, 1.836, 2.117], [4.319, 5.8, 5.428], [0.602, 8.642, 1.282], [2.947, 10.388, 4.562], [2.392, 5.262, 7.283], [3.46, 6.623, 7.361], [10.289, 8.24, 6.182], [6.204, 4.615, 3.424], [5.294, 5.77, 2.319], [0.215, 9.891, 9.815], [0.516, 9.509, 7.075], [8.075, 7.289, 3.525], [6.011, 10.279, 3.636], [2.371, 10.333, 6.79], [10.7, 6.628, 3.574], [1.653, 7.31, 0.939]], "N": [[2.634, 0.656, 9.021], [8.578, 6.436, 3.732], [10.69, 2.999, 6.936], [4.013, 9.607, 10.736], [9.808, 5.792, 6.359], [8.808, 6.092, 0.208], [2.006, 1.058, 0.931], [8.058, 6.673, 8.43], [0.064, 1.978, 9.642], [6.991, 5.837, 5.991], [10.19, 4.783, 8.889]], "Si": [[0.377, 3.355, 8.606], [9.503, 1.387, 10.579], [5.904, 1.621, 7.212], [6.569, 6.576, 7.521], [6.029, 4.411, 5.857], [10.629, 4.401, 5.791], [6.222, 3.725, 8.718], [1.725, 1.685, 10.095], [3.205, 3.759, 5.362], [5.603, 8.55, 6.715], [10.21, 6.507, 1.181], [4.53, 1.161, 5.355], [9.719, 6.242, 8.022], [0.938, 8.594, 9.661], [1.16, 2.225, 5.694], [5.429, 1.171, 1.56], [3.453, 0.048, 1.181], [9.586, 4.578, 10.491], [10.327, 4.373, 2.684], [8.482, 5.601, 5.209], [0.828, 0.569, 2.156], [7.587, 6.998, 10.075], [10.499, 1.548, 3.937], [3.149, 9.691, 9.212], [8.69, 2.64, 6.342], [6.073, 1.516, 10.102], [3.27, 2.07, 8.165], [4.718, 8.691, 4.348], [4.787, 8.341, 1.04], [6.202, 2.21, 3.483]]}}, "run_times": ["melt and quenches on learned NEPs in LAMMPS, and an anneal on PET-MAD-S 1.6, 6 runs (111 to 114 atoms): 5,587 to 6,294 s each on 4 vCPUs (AMD EPYC).", "r²SCAN+rVV10 relaxation in VASP, 6 runs (111 to 114 atoms): 270 to 616 s each on 16 vCPUs (AMD EPYC, Intel Xeon).", "r²SCAN response to a field in VASP, with no result, 3 runs: 77 to 6,672 s each on 16 vCPUs (AMD EPYC).", "r²SCAN+rVV10 elastic constants in VASP, 6 runs (111 to 114 atoms): 601 to 1,064 s each on 16 vCPUs (AMD EPYC).", "HSE06 levels in VASP, 4 runs (111 to 114 atoms): 64 to 1,066 s each on 16 vCPUs (AMD EPYC, Intel Xeon).", "r²SCAN optical spectrum in VASP, 4 runs (111 to 114 atoms): 421 to 793 s each on 16 vCPUs (AMD EPYC).", "r²SCAN response to a field in VASP (114 atoms): 1,048 s on 16 vCPUs (Intel Xeon).", "r²SCAN+rVV10 force constants in VASP (114 atoms): 805 s on 16 vCPUs (Intel Xeon)."]}